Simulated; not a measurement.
{"property": "core-level binding energies and their shifts (XPS)", "surface": "hydroxylated hexagonal La₂O₃(0001), with 10.0 OH per nm²", "species": "What this step leaves on the surface.", "step": "Surface group's replacement, on hydroxylated hexagonal La₂O₃(0001), with 10.0 OH per nm²: aniline replaces a surface OH with NHPh, releasing H₂O", "equation": "OH* + aniline → NHPh* + H₂O", "notation": "A star marks what is bound to the surface.", "molecules": ["aniline", "H₂O, water"], "structure_from": "r²SCAN+rVV10 in our DFT code relaxed it, after a search with a learned potential. In that functional the step's energy is +0.31 eV, where a negative one is downhill. That doesn't show that the step occurs, and the product may have lower forms.", "series": ["Core levels after a step on several surfaces: aniline replaces a surface OH with NHPh, releasing H₂O, changing the surface", "Core levels after a step on hydroxylated hexagonal La₂O₃(0001), with 10.0 OH per nm²: HY replaces a surface OH with Y, releasing H₂O, changing the molecule HY"], "slab": "The slab was cut from the bulk crystal, with 2 layers of five planes, of which the lowest is held. Water was split on it, at places that were sought with the learned potential PET-MAD and ranked in r²SCAN+rVV10. Its top layer is an oxyhydroxide, with one OH in twelve buried. Its back is bare and relaxed. Here its cell has 59 O, 36 La, 17 H, N and 6 C in all, on 1.20 nm², which makes 0.83 of the added species per nm². The ending has many forms. This is the lowest that a search found in this cell, and an adsorbate may bring about a lower one. The clean face is metastable, as a rearranged form of a slab of 108 atoms lies about 0.2 eV lower in r²SCAN+rVV10.", "definition": "A binding energy is the energy that takes one electron out of that atom's core shell, with the other electrons relaxed and the nuclei held, as in the main line of an X-ray photoelectron spectrum (XPS). It counts from the clean face's vacuum level, with the substrate's own lines held where they are on the clean face, as spectra are aligned in practice. A measured spectrum counts from the sample's Fermi level, and so lies several eV lower, so it's the distances between the lines here, the substrate's included, that compare with one. A shift is this line less the other, so that a positive one is a higher binding energy. Its initial-state part is the change in the depth of the shell's Kohn–Sham level without a hole, and its final-state part is the rest, which is negative where the hole is better screened. Satellites, multiplets and vibrations are left out.", "method": "Plane-wave PAW DFT in VASP 6.6.1, in r²SCAN, HSE06 and PBEsol, all on that one structure, with a cutoff of 450 eV, real-space projectors, Gaussian smearing of 0.05 eV, the Γ point, and the Coulomb kernel cut off across the vacuum. The PAW files are O, La, H, N_GW and C. Each energy is the difference of two self-consistent total energies, with and without the hole (ΔSCF). The hole is spherical and has no spin, and the rest of the core is frozen. The runs have no spin. The electron leaves the slab. Our own classical correction turns the thin slab, with a hole in every cell, into a thick solid with one hole. It treats the hole as a charge in a layered dielectric (after Komsa and Pasquarello, Phys. Rev. Lett. 110, 095505, 2013), whose permittivity is the slab's own answer to a field in r²SCAN. With a hole the bands' fillings are held, with few or no empty bands, so VASP's warnings of too few bands and of their order are expected. The energy is minimised until a step gains under 3 meV, or for at most 16 steps (twice, if those still gain over 30), in PBEsol from the ground state's orbitals, and then in each other functional from the last one's. That aims at the state which grows out of the ground state, though where the hole pulls an empty level down, electrons can drift into it. Charges are Bader's, from critic2, and count the hole's own. They're only a rough guide to a shift, since a hole makes its atom's basin swell, and the border between two atoms of one element moves easily. So a species' gain of Bader electrons overstates what the hole draws from the slab, most of all where its atom is bonded to the surface. A bond here is a distance within about 0.4 Å of the sum of two covalent radii.", "scale": "The calculation gives only differences, so each functional is made to match one measured line of each element, which no shift depends on: N 1s at 405.52 eV in NH3 gas (as given by Jana and Herbert, 2023); C 1s at 290.84 eV in CH4 gas (as given by Wang and Chong, 2025); O 1s at 539.9 eV in H2O gas (as given by Ozaki et al., 2016).", "known_errors": "Our lab check was on OH, water and small molecules on oxides, half of them on TiO₂. r²SCAN missed 14 measured shifts between two lines of one element in one sample by 0.30 eV on average, or 11% of their mean size (HSE06 by 0.31 eV and PBEsol by 0.29 eV), and by 1.1 at most, and had the right sign in 14 of the 14 of 0.2 eV or more. It missed 4 distances between lines of unlike elements by 0.34 eV on average, or 0.16% (HSE06 by 0.26 eV and PBEsol by 0.53 eV), and by 0.5 at most. That met our own marks. It had no case like this one, with such a species on this sort of substrate, so these values' errors may be larger. On the molecules by which we chose the PAW files, r²SCAN's shifts differed on average from those of all-electron PySCF, whose whole core relaxes, by 0.04 eV for N (1%; 8 molecules; 0.02 eV in the final-state part alone), 0.05 eV for C (1%; 10 molecules; 0.03 eV in the final-state part alone) and 0.03 eV for O (2%; 8 molecules; 0.05 eV in the final-state part alone). In tests on a few insulators and semiconductors, a line moved by 0.03 eV on average and 0.16 at most with the holes twice as far apart, at the same coverage (21 holes, in PBEsol); by 0.03 eV on average and 0.10 at most with a thicker slab (9 holes, in PBEsol); by 0.01 eV on average and 0.08 at most with a finer k-mesh (15 holes, in PBEsol); by 0.03 eV on average and 0.13 at most with a cutoff of 600 eV and exact projectors (9 holes, in r²SCAN). Between our thin slabs of one compound, the distance of the substrate's own lines from each other varies by up to about 0.4 eV (0.7 in SrTiO₃). No shift of a surface species from a free molecule was checked against measurements, and such a one also has the error of the face's vacuum level. The lines are for this coverage, and include the field of the species in the other cells. In three PBEsol tests outside metals, a quarter of the coverage moved a line by 0.14 to 0.37 eV, or 14 to 27% of the species' change to the vacuum level. A line also depends on its structure: bonds 0.02 Å shorter moved one molecule's Hf 4f by 0.22 eV.", "not_calculated": "La's line, which charge transfer splits in two.", "substrate": {"about": "Its own lines are of a hole on one atom near the clean slab's middle, which is only 6 Å under its outermost atoms, moved by their initial-state shifts to the mean of that element's atoms there.", "doubt": "The energy of the hole in O was slow to settle, so such a line, and the shifts from it, are less sure.", "binding_energy_eV": {"O 1s": {"r²SCAN": 532.08, "HSE06": 532.0, "PBEsol": 532.34}}, "standard_deviation_of_those_atoms'_levels_in_r²SCAN_eV": {"O": 0.11}, "electronic_permittivity_in_the_slab's_middle_in_r²SCAN": 4.2, "change_of_the_vacuum_level_from_the_clean_face's_in_r²SCAN_eV": 0.39}, "lines": [{"line": "N 1s", "atom": "N1", "which_is": "N in C6H6N, bonded to H and C, and to 2 La of the surface", "atoms_like_it_with_itself": 1, "bond_lengths_ang": {"H": [1.02], "C": [1.36], "surface La": [2.61, 2.78]}, "height_over_the_clean_face's_outermost_heavy_atom_ang": 0.2, "doubt": "Its energy was slow to settle, as La₂O₃'s is without a hole too, and so is a little less sure.", "binding_energy_eV": {"r²SCAN": 400.78, "HSE06": 400.78, "PBEsol": 400.88}, "shifts": [{"from": "free aniline's N bonded to 2 H and C", "eV": {"r²SCAN": -4.5, "HSE06": -4.49, "PBEsol": -4.43}, "initial-state_part_in_r²SCAN_eV": -2.31, "final-state_part_in_r²SCAN_eV": -2.19}], "in_r²SCAN": {"bader_charge_without_and_with_the_hole_e": [-1.4, -1.28], "species'_gain_of_bader_electrons_with_the_hole": 0.2, "correction_for_the_hole's_images_already_included_eV": 3.27}}, {"line": "C 1s", "atom": "C2", "which_is": "C in C6H6N, bonded to N and 2 C", "atoms_like_it_with_itself": 1, "bond_lengths_ang": {"N": [1.36], "C": [1.42, 1.42]}, "height_over_the_clean_face's_outermost_heavy_atom_ang": 1.4, "doubt": "Its energy was slow to settle, as La₂O₃'s is without a hole too, and so is a little less sure.", "binding_energy_eV": {"r²SCAN": 289.31, "HSE06": 289.46, "PBEsol": 289.32}, "shifts": [{"from": "free aniline's C bonded to N and 2 C", "eV": {"r²SCAN": -2.03, "HSE06": -1.95, "PBEsol": -2.08}, "initial-state_part_in_r²SCAN_eV": -0.79, "final-state_part_in_r²SCAN_eV": -1.24}], "in_r²SCAN": {"bader_charge_without_and_with_the_hole_e": [0.51, -0.8], "species'_gain_of_bader_electrons_with_the_hole": 0.15, "correction_for_the_hole's_images_already_included_eV": 3.41}}, {"line": "C 1s", "atom": "C3", "which_is": "C in C6H6N, bonded to H and 2 C", "atoms_like_it_with_itself": 5, "bond_lengths_ang": {"H": [1.08], "C": [1.39, 1.42]}, "height_over_the_clean_face's_outermost_heavy_atom_ang": 1.7, "doubt": "Its energy was slow to settle, as La₂O₃'s is without a hole too, and so is a little less sure.", "binding_energy_eV": {"r²SCAN": 287.93, "HSE06": 287.99, "PBEsol": 287.98}, "shifts": [{"from": "free aniline's C bonded to H and 2 C (the mean of 2 such atoms, at 289.86 eV in r²SCAN)", "eV": {"r²SCAN": -1.93, "HSE06": -1.92, "PBEsol": -1.98}, "initial-state_part_in_r²SCAN_eV": -0.61, "final-state_part_in_r²SCAN_eV": -1.32}], "in_r²SCAN": {"bader_charge_without_and_with_the_hole_e": [-0.06, -1.25], "species'_gain_of_bader_electrons_with_the_hole": 0.15, "range_of_the_like_atoms'_initial-state_shifts_from_this_one_eV": [-0.12, 0.3], "correction_for_the_hole's_images_already_included_eV": 3.41}}], "agreement_of_the_functionals": {"shifts_whose_sign_they_agree_on": 3, "shifts_whose_sign_they_disagree_on": 0, "their_mean_span": "0.08 eV, or 3% of the shifts' mean size"}, "structure": {"about": "In Å, with z along the outward normal. The atoms with lines are numbered, and the rest of the species and the slab's nearest atoms follow.", "cell_ang": [[11.786, 0.0, 0.0], [-5.893, 10.207, 0.0], [0.0, 0.0, 27.0]], "atoms": ["N1 0.00 0.00 0.00", "C2 -0.18 0.68 1.17", "C3 -1.35 1.45 1.42", "C -1.50 2.19 2.58", "C -0.52 2.22 3.56", "C 0.62 1.43 3.37", "C 0.78 0.68 2.22", "H 0.86 -0.55 0.09", "H -2.17 1.40 0.71", "H -2.42 2.75 2.73", "H -0.64 2.80 4.46", "H 1.39 1.40 4.13", "H 1.66 0.05 2.11", "H 2.68 0.59 0.43", "H -2.78 -0.51 -0.12", "H 1.28 -2.68 0.46", "H -0.59 2.77 -0.17", "O 1.34 -2.73 -0.50", "O 2.99 0.43 -0.46", "O -2.93 -0.25 -1.03", "H -2.56 3.96 0.46", "La -0.83 -1.58 -1.91", "La 1.22 1.41 -2.06", "O 1.26 -0.91 -2.75", "La -2.72 1.93 -2.08", "O -0.48 2.89 -1.12", "O -2.84 4.15 -0.44", "La 3.33 -1.61 -1.90"]}, "run_times": ["the ground state of a slab in VASP, in PBEsol and then r²SCAN and then HSE06, with its answer to a field (119 atoms): 5,840 s on 16 vCPUs (AMD EPYC).", "a core hole of a slab in VASP, in PBEsol and then r²SCAN and then HSE06, 3 runs (119 atoms): 1,913 to 2,158 s each on 16 vCPUs (AMD EPYC, Intel Xeon)."]}